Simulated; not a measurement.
{"guest": "Al", "face": "Mo₃Si(110)", "about": "Al in place of Mo, from the face inwards. That bears on whether it gathers at the face of a growing film of Mo3Si, or is buried in it. The face was cut from the crystal with a = 4.89 Å, with Si outermost.", "method": "Plane-wave PAW DFT in VASP 6.6.1, with its usual datasets at 450 eV. rev-vdW-DF2 made the structures, from the proposals of the learned potential PET-MAD. RPBE, BEEF-vdW and r²SCAN+rVV10 are single points on those, with all lengths scaled to each one's own lattice. The face is an ideal one, in a small cell with no other defect, and energies are electronic unless they say otherwise. The slab is Mo36Si16, 10.1 Å thick with its lowest 16 atoms held, in a cell of 0.68 nm² by 23.9 Å. Its k-mesh is 3×3 for structures and 4×4 shifted for energies, which are extrapolated from a Gaussian smearing of 0.2 eV, and have a dipole correction. The slab's runs have no spin, and each state was tested for a magnet from one start in rev-vdW-DF2. Against rev-vdW-DF2's, lengths are +0.8% in RPBE, +0.4% in BEEF-vdW, -0.2% in r²SCAN+rVV10. The guest is counted from solid Al, and the atom that it replaces from solid Mo, which needn't be in equilibrium with this compound.", "search": "One Mo atom was replaced in each of 4 of its planes. At each site, PET-MAD relaxed 32 starts up to 1.5 Å off the site, and DFT the lowest one or two that stayed within 2.4 Å of it and left the other atoms on theirs. Any structure in which whole planes of the film had slid was set aside, even if lower, since these values are for the unfaulted film. The guest may be lower between the atoms, on top of the face, or where a neighbour has filled the site, none of which is sought here, and nor is any barrier.", "known_errors": ["Our check against measurements, mostly quoted ones, had only lone atoms in pure metals, with no halogen and only two on a lattice site. It added the interstitials' zero-point energies. For the deepest H's energy against the enthalpy of solution in the bulk, in 14 cases (H), rev-vdW-DF2 was off by a mean 0.11 eV (24% of their mean size), and by 21% in the changes between them, which met our mark. The first figure is 42% in RPBE, 52% in BEEF-vdW and 23% in r²SCAN+rVV10. For the face's state against the deepest, beside the enthalpy of segregation, in 15 cases (C, S, Si and H), rev-vdW-DF2 was off by a mean 0.29 eV (23% of their mean size), and by 56% in the changes between them, which missed our mark. The first figure is 25% in RPBE, 25% in BEEF-vdW and 30% in r²SCAN+rVV10. Those on a lattice site were off by 0.70 eV (50%) and 0.75 eV (79%), against measurements that we had marked beforehand as weak.", "In random samples, the differences between a case's states and tops moved by a mean 0.01 eV (1% of their mean size) and at most 0.10 eV, in 174 cases, with two more k-points each way in rev-vdW-DF2. Lone atoms' formation energies then moved by a mean 0.01 eV (1% of their mean size) and at most 0.14 eV, in 171 cases. The Bader charges' grid wasn't tested.", "Our DFT code, a second code with its own datasets, differed on the energies between states and tops by a mean 0.02 eV (1% of their mean size) and at most 0.14 eV, in 122 cases, and in r²SCAN+rVV10 by a mean 0.02 eV (1% of their mean size) and at most 0.15 eV, in 122 cases. It didn't repeat the formation energies.", "On lattice sites, a larger slab moved those differences in rev-vdW-DF2 by a mean 0.11 eV (13% of their mean size) and at most 0.53 eV, in 18 cases, and the formation energies by a mean 0.09 eV (5% of their mean size) and at most 0.59 eV, in 20 cases.", "Between the atoms, a larger slab moved those differences in rev-vdW-DF2 by a mean 0.08 eV (4% of their mean size) and at most 0.37 eV, in 9 cases, and the formation energies by a mean 0.05 eV (4% of their mean size) and at most 0.20 eV, in 9 cases.", "With three times the starts, on the same potential, 1 of 119 states and 1 of 15 tops were new or over 0.05 eV lower."], "sites": [{"site_under_the_outermost_atoms_Å": 0.6, "the_guest_lies": "in the site", "formation_energy_eV": {"rev-vdW-DF2": 0.17, "RPBE": 0.27, "BEEF-vdW": 0.25, "r²SCAN+rVV10": 0.21, "range": "0.10 eV, 44% of their mean size", "signs": "agree"}, "energy_over_that_at_4.1_Å_eV": {"rev-vdW-DF2": -0.58, "RPBE": -0.44, "BEEF-vdW": -0.46, "r²SCAN+rVV10": -0.52, "range": "0.14 eV, 28% of their mean size", "signs": "agree"}, "in_rev-vdW-DF2": {"move_off_the_site_Å": 0.14, "height_over_the_clean_face's_outermost_atoms_Å": -0.53, "nearest_neighbours_Å": {"Si": [2.62, 2.62, 2.79, 2.84], "Mo": [2.64, 2.86, 2.86, 3.05, 3.05, 3.15, 3.15]}, "bader_charge_e": 1.42, "largest_move_of_a_film_atom_Å": 0.06, "it_and_its_neighbours_Å": "Al 0.00 0.00 -0.53; Si -0.96 -2.38 0.02; Si 1.93 1.69 0.02; Mo -1.54 1.09 -2.38; Si 0.52 -0.37 -3.24; Si -2.27 1.60 0.04; Mo 1.24 -2.38 -1.52; Mo 2.66 -0.38 -1.52; Mo -1.65 -1.78 -2.37; Mo 1.13 2.15 -2.37; Mo -0.28 3.14 -0.56; Mo -3.05 -0.78 -0.56"}}, {"site_under_the_outermost_atoms_Å": 1.5, "the_guest_lies": "in the site", "formation_energy_eV": {"rev-vdW-DF2": 0.53, "RPBE": 0.53, "BEEF-vdW": 0.53, "r²SCAN+rVV10": 0.54, "range": "0.01 eV, 2% of their mean size", "signs": "agree"}, "energy_over_that_at_4.1_Å_eV": {"rev-vdW-DF2": -0.21, "RPBE": -0.17, "BEEF-vdW": -0.19, "r²SCAN+rVV10": -0.19, "range": "0.04 eV, 21% of their mean size", "signs": "agree"}, "in_rev-vdW-DF2": {"move_off_the_site_Å": 0.22, "height_over_the_clean_face's_outermost_atoms_Å": -1.31, "nearest_neighbours_Å": {"Mo": [2.47, 2.47, 2.89, 2.89], "Si": [2.57, 2.57, 2.79, 2.79]}, "bader_charge_e": 1.64, "largest_move_of_a_film_atom_Å": 0.07, "it_and_its_neighbours_Å": "Al 0.00 0.00 -1.31; Mo -1.41 -2.01 -1.53; Mo 1.41 2.01 -1.53; Si 0.77 -2.07 0.01; Si -0.77 2.07 0.01; Si -2.07 -0.01 -3.19; Si 2.07 0.01 -3.19; Mo -2.76 0.47 -0.59; Mo 2.76 -0.47 -0.59"}}, {"site_under_the_outermost_atoms_Å": 2.4, "the_guest_lies": "in the site", "formation_energy_eV": {"rev-vdW-DF2": 0.67, "RPBE": 0.65, "BEEF-vdW": 0.64, "r²SCAN+rVV10": 0.67, "range": "0.03 eV, 5% of their mean size", "signs": "agree"}, "energy_over_that_at_4.1_Å_eV": {"rev-vdW-DF2": -0.07, "RPBE": -0.05, "BEEF-vdW": -0.07, "r²SCAN+rVV10": -0.06, "range": "0.02 eV, of values near zero", "signs": "agree"}, "in_rev-vdW-DF2": {"move_off_the_site_Å": 0.06, "height_over_the_clean_face's_outermost_atoms_Å": -2.42, "nearest_neighbours_Å": {"Mo": [2.5, 2.54, 2.86, 2.86, 2.9, 2.9], "Si": [2.5, 2.58, 2.77, 2.77]}, "bader_charge_e": 1.67, "largest_move_of_a_film_atom_Å": 0.1, "it_and_its_neighbours_Å": "Al 0.00 0.00 -2.42; Mo -1.52 1.08 -4.09; Si -0.70 0.49 -0.07; Mo 1.42 -1.00 -0.56; Si 2.00 -1.42 -3.22; Si 0.58 2.58 -3.24; Si -2.24 -1.41 -3.24; Mo 2.63 1.13 -2.39; Mo -0.19 -2.86 -2.39; Mo 1.30 0.59 -4.94; Mo -0.12 -1.42 -4.94"}}, {"site_under_the_outermost_atoms_Å": 4.1, "the_guest_lies": "in the site", "formation_energy_eV": {"rev-vdW-DF2": 0.74, "RPBE": 0.71, "BEEF-vdW": 0.72, "r²SCAN+rVV10": 0.73, "range": "0.03 eV, 4% of their mean size", "signs": "agree"}, "in_rev-vdW-DF2": {"move_off_the_site_Å": 0.02, "height_over_the_clean_face's_outermost_atoms_Å": -4.08, "nearest_neighbours_Å": {"Mo": [2.46, 2.49, 2.97, 2.97, 2.98, 2.98, 2.99, 2.99, 2.99, 2.99], "Si": [2.7, 2.7, 2.73, 2.76]}, "bader_charge_e": 1.63, "largest_move_of_a_film_atom_Å": 0.04, "it_and_its_neighbours_Å": "Al 0.00 0.00 -4.08; Mo -1.42 1.00 -5.81; Mo 1.48 -1.05 -2.37; Si 2.09 1.49 -3.23; Si -0.71 -2.47 -3.23; Si -2.12 1.50 -3.24; Si 0.68 -0.48 -6.71; Mo -0.03 1.54 -1.54; Mo -1.46 -0.48 -1.54; Mo 1.37 2.00 -5.82; Mo -1.43 -1.96 -5.82; Mo -0.04 2.99 -4.09; Mo -2.83 -0.96 -4.09; Mo 2.81 -0.48 -4.98; Mo 1.39 -2.49 -4.98"}}], "run_times": ["rev-vdW-DF2 single points on a crystal at several volumes in VASP, 3 runs (1 to 8 atoms): 353 to 710 s each on 16 vCPUs (AMD EPYC).", "RPBE single points on a crystal at several volumes in VASP, 3 runs (1 to 8 atoms): 19 to 120 s each on 16 vCPUs (AMD EPYC).", "BEEF-vdW single points on a crystal at several volumes in VASP, 3 runs (1 to 8 atoms): 347 to 517 s each on 16 vCPUs (AMD EPYC, Intel Xeon).", "r²SCAN+rVV10 single points on a crystal at several volumes in VASP, 3 runs (1 to 8 atoms): 94 to 455 s each on 16 vCPUs (AMD EPYC).", "a search with the learned potential PET-MAD, 5 runs (52 atoms): 36 to 51 s each on 16 vCPUs (AMD EPYC, Intel Xeon).", "rev-vdW-DF2 relaxation of a slab in VASP, with the learned potential PET-MAD choosing the steps, 6 runs (52 atoms): 652 to 1,158 s each on 16 vCPUs (AMD EPYC, Intel Xeon).", "rev-vdW-DF2 single point on a slab in VASP, with Bader's charges by critic2, 5 runs (52 atoms): 564 to 966 s each on 16 vCPUs (AMD EPYC, Intel Xeon).", "RPBE, BEEF-vdW and r²SCAN+rVV10 single points on a slab in VASP, 5 runs (52 atoms): 1,503 to 3,394 s each on 16 vCPUs (AMD EPYC).", "rev-vdW-DF2 test for spin in VASP, 5 runs (52 atoms): 1,137 to 1,779 s each on 16 vCPUs (AMD EPYC, Intel Xeon)."]}